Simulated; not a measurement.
{"material": "amorphous Al₅₉Sr₂₉Hf₁₂ oxide", "nominal_atomic_percent": {"Al": 24.43, "Hf": 4.97, "O": 58.59, "Sr": 12.01}, "how_its_cells_were_made": "The learned potential PET-MAD-S 1.6 cooled 6 melts of about 100 atoms (starting temperature 3300 to 3800 K) at 73 to 83 K/ps, with its pressure corrected to DFT's, to 45% of their starting temperature, and then to 300 K in a few ps. VASP, in r²SCAN+rVV10 without spin, then relaxed each glass's atoms and volume at 0 K. Springs kept the hot anions from pairing. So fast a quench leaves more disorder than a real glass has, and the composition may really crystallise or unmix.", "cell": "Number 4 of 6. One cell's values scatter about the glass's.", "atoms_in_the_cell": {"Al": 24, "Hf": 5, "O": 58, "Sr": 12}, "structure": {"method": "A learned potential's quench, last relaxed in r²SCAN+rVV10 by our DFT code.", "cubic_cell_side_angstrom": 10.889, "positions_angstrom": {"Al": [[4.28, 1.34, 5.73], [2.98, 5.95, 4.47], [8.56, 0.16, 9.17], [0.71, 6.51, 2.34], [7.64, 8.31, 7.73], [3.73, 0.81, 10.84], [7.92, 3.94, 10.2], [3.08, 6.9, 7.72], [8.19, 3.97, 4.84], [10.2, 2.15, 6.96], [8.77, 7.19, 4.97], [1.15, 0.59, 4.89], [5.93, 5.76, 8.29], [5.25, 6.64, 2.4], [6.65, 1.14, 0.2], [1.43, 1.67, 1.94], [5.18, 4.19, 5.6], [3.79, 3.09, 3.28], [5.48, 10.51, 8.25], [10.77, 9.04, 3.72], [8.9, 5.89, 8.86], [2.79, 9.36, 9.26], [5.61, 0.65, 2.78], [6.72, 3.66, 2.64]], "Hf": [[5.01, 3.99, 0.16], [0.73, 0.97, 10.03], [3.02, 6.31, 10.48], [7.6, 9.12, 2.38], [8.32, 5.94, 1.73]], "O": [[8.11, 7.76, 0.8], [8.68, 4.19, 8.51], [4.01, 7.05, 3.61], [0.51, 1.33, 3.39], [4.74, 6.11, 0.75], [2.62, 1.58, 9.67], [10.35, 7.99, 5.11], [6.47, 3.59, 4.58], [8.52, 3.7, 3.1], [4.63, 0.1, 1.41], [3.23, 4.27, 10.32], [10.09, 6.97, 8.3], [6.57, 5.61, 2.88], [9.79, 0.05, 10.45], [3.78, 4.35, 4.53], [8.78, 2.63, 5.77], [4.94, 3.66, 2.15], [1.39, 5.87, 3.82], [2.84, 8.63, 7.67], [1.36, 9.82, 4.32], [2.56, 1.15, 5.79], [4.48, 6.59, 8.79], [9.31, 10.01, 3.27], [9.01, 5.42, 10.6], [8.84, 1.1, 7.75], [0.21, 2.23, 8.62], [4.52, 1.55, 3.94], [8.94, 5.49, 5.33], [7.36, 6.77, 8.61], [5.12, 2.01, 10.66], [1.9, 6.08, 8.76], [6.73, 0.3, 9.31], [4.19, 10.44, 9.48], [1.15, 9.95, 9.34], [5.32, 0.21, 6.59], [0.45, 3.44, 6.27], [0.27, 2.26, 0.74], [5.73, 8.29, 2.11], [5.99, 8.89, 7.93], [6.45, 10.31, 3.76], [8.76, 9.38, 8.52], [7.35, 10.5, 0.93], [2.84, 6.31, 6.15], [5.79, 5.43, 6.61], [6.74, 1.83, 2.09], [7.72, 8.21, 5.98], [4.69, 2.83, 6.6], [10.21, 5.51, 2.12], [10.74, 0.58, 6.07], [2.29, 3.04, 2.51], [1.55, 6.17, 0.85], [3.13, 8.34, 10.66], [7.1, 4.31, 0.89], [6.21, 4.38, 9.38], [7.98, 2.19, 10.45], [0.47, 8.24, 2.26], [2.13, 0.39, 0.96], [8.35, 7.42, 3.3]], "Sr": [[5.85, 8.46, 10.55], [2.92, 9.22, 2.17], [8.34, 0.14, 5.41], [0.31, 5.8, 6.49], [7.0, 2.57, 7.71], [0.41, 4.35, 10.5], [0.11, 3.74, 3.84], [10.23, 8.48, 10.5], [0.3, 9.26, 7.11], [2.42, 3.0, 7.73], [9.18, 1.27, 1.79], [5.3, 8.62, 5.46]]}}, "density": {"method": "The volume that VASP's r²SCAN+rVV10 gave after the learned potential's quench.", "known_error": "It was 4% from the measured density (root mean square) in 45 oxide glasses and dense films.", "g_per_cm3": 4.53}, "thermal_conductivity": {"method": "Calculated by the harmonic theory of Allen and Feldman, in r²SCAN+rVV10 without spin, by our plane-wave PAW DFT code. That relaxed the cell's atoms again at its volume, to 0.003 eV/Å, and found its force constants by perturbation theory, at 500 eV and Γ. They were interpolated to 4×4×4 wavevectors, with the long-ranged forces of the Born charges. A mode's diffusivity sums its couplings to the others by the heat flux, and we gave that sum's delta function a Gaussian's standard deviation of 1.2 meV, which is four spacings of the lower half of the modes. The modes have Bose–Einstein statistics, and the structure is frozen at every temperature. Anharmonicity, the long free paths of sound waves, any electrons' heat and a film's interfaces are left out.", "known_error": "It usually reads low, and it failed its check on films. For about 55 bulk oxide glasses at room temperature, it gave a median 0.8 of the measured value, and 0.65 to 1.1 for eight in ten. About a quarter of those were measured as diffusivities, which we multiplied by our own heat capacities. For 19 oxide and nitride films the median was 0.8 too, but that range was 0.5 to 1.6, and it predicted the changes between one laboratory's films no better than assuming none. In–Zn and In–Ga–Zn oxides read 0.45 to 0.75, and no oxide of Hf or Zr could be checked. Other temperatures are nearly unchecked, and the cold values can be much lower still, as Si₃N₄'s was at 100 K.", "at_300_k_w_per_m_k": 0.831, "along_x_y_and_z_at_300_k_w_per_m_k": [0.759, 0.876, 0.859], "by_temperature_w_per_m_k": {"100 K": 0.392, "150 K": 0.559, "200 K": 0.68, "250 K": 0.768, "300 K": 0.831, "400 K": 0.912, "500 K": 0.958, "600 K": 0.986}}, "dielectric_response": {"method": "Perturbation theory in r²SCAN+rVV10 by our DFT code, on a shifted 2×2×2 mesh, with the ions' part from the harmonic modes at Γ. One soft mode can dominate that part in a cell.", "known_error": "These weren't themselves checked against measurements. In 356 oxide cells both constants were a median 2% above those of a method in VASP, whose static constant erred by about 25% against measured oxides. That one was 1.6 to 1.8 times too high for five of nine films with much La or Zr, and only 0.4 to 0.6 of the four highest measured constants, those of Nb₂O₅, SrTa₂O₆, LaLuO₃ and a bismuth borate.", "electronic_dielectric_constant": 3.08, "static_dielectric_constant": 12.6, "mean_born_charges_e": {"Al": 2.65, "Hf": 4.38, "O": -1.99, "Sr": 2.48}}, "run_times": ["r²SCAN+rVV10 relaxation, perturbation theory with a field and Allen–Feldman sums in our DFT code (99 atoms): 450 s on 16 vCPUs (AMD EPYC)."]}